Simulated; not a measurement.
{"formula": "VMoTe4", "space_group": "Cm", "property": "Bader charges", "method": {"name": "r²SCAN+rVV10, with Bader's analysis of the density", "program": "our DFT code", "known_error": "In our tests on over 100 crystals, our DFT code's and VASP's mean charges of an element differed by 0.01 e in the median, and by about 0.3 e at most, in perchlorates, where our DFT code's match a calculation with all the electrons."}, "notes": ["Sites are numbered by element in the order of the structure's list, and are given only where an element's atoms differ by 0.05 e or more.", "A Bader charge is not an oxidation state: in a salt it's usually smaller, and in an alloy it also counts how the atoms share the space.", "Our own script averages the atoms' charges, and gives any maximum of the density on a bond between two like atoms of a non-metal or metalloid to those atoms.", "Electrons between the atoms, as in an electride, count as an atom's unless the density has a maximum there.", "The values leave out spin–orbit coupling.", "The remaining notes are on the crystal's structure and ground state.", "r²SCAN+rVV10 can give a metal moments that are too large, or that the real one lacks, and can choose the wrong order."], "caution": "The crystal's structure or ground state is in some doubt; see the notes after the results.", "values": {"mean_charges_e": {"V": 1.05, "Mo": 0.57, "Te": -0.4}, "charges_of_unlike_sites_e": {"Te1": -0.33, "Te2": -0.41, "Te3": -0.47, "Te4": -0.4}, "mean_basin_volumes_Å3": {"V": 11.0, "Mo": 16.1, "Te": 30.6}}, "structure": {"cell": {"a": 14.279, "b": 3.498, "c": 6.411, "beta": 110.91}, "sites": [["V", "2a", 0, 0, 0], ["Mo", "2a", 0.4864, 0, 0.6254], ["Te", "2a", 0.0963, 0, 0.465], ["Te", "2a", 0.3925, 0, 0.1564], ["Te", "2a", 0.6424, 0, 0.0126], ["Te", "2a", 0.8423, 0, 0.6199]], "relaxed_in": "r²SCAN+rVV10", "starting_structure": "a calculated one from the Alexandria database"}, "ground_state": {"method": "r²SCAN+rVV10", "program": "our DFT code", "energy_above_hull_meV_per_atom": 93, "magnetic_order": "antiferromagnetic"}, "notes_on_the_results": {"notes": ["The remaining notes are on the crystal's structure and ground state.", "Another structure of this formula, one from OQMD in space group P-6m2, lies 23 meV per atom below the crystal."]}, "run_times": {"this_property": ["Our DFT code, r²SCAN+rVV10 single point with Bader charges (12 atoms, 384 k-points, spin-polarised): 1.7 min on 16 vCPUs (AMD EPYC)."]}}